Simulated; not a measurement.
{"material": "Pm-3m PaIr₃(110) on Pm-3m RuAl(110)", "family": "joints between two conductors", "design": {"substrate": "RuAl", "film": "PaIr3", "fit": 1}, "method": "One abrupt interface between two stoichiometric slabs in vacuum, at 0 K, with the film strained to the substrate. Indices are on the axes of each space group's standard setting. Each crystal was relaxed beforehand in r²SCAN+rVV10 in VASP. The learned potential PET-MAD ranked its faces and endings, and with D3 chose the arrangement, and but for magnetic metals and some other magnets set the film's thinning and inner displacements and each slab's far face, which DFT holds as they are. r²SCAN+rVV10 in our DFT code (PAW, 480 eV, dipole correction) relaxed up to 6 Å on each side of the interface, and the same atoms of each slab alone, for up to three pairs of endings. The values are those of the pair with the highest work of separation less the cost of its two cuts, which is the potential's less what the bare slabs gain in DFT.", "check_against_measurements": {"summary": "The works were compared with published values for 30 pairs. The 6 pairs of solid elements, whose values rest on estimated surface energies, were 0.27 J/m² off (root mean square), but the 24 of a metal on a carbide, nitride or boride, mostly measured as liquid drops and then raised by 28% (the median by which the solid metals' calculated surface energies exceed their liquids' measured surface tensions), were 1.3 J/m² too high on average, and their differences hardly beat predicting none (1.15 against 1.26 J/m²). The work functions of 41 faces, nearly all of elements, were 0.31 eV off, and 0.11 eV too low on average. Works between other compounds, and the distance, are unchecked. About a fifth of the library was added after this comparison: most of its magnets, ordered alloys and semimetals, every crystal of over 24 atoms, and those with Pr, Nd or a noble gas.", "properties": {"work of separation": {"bar": "missed, with an error in a change of 1.18 J/m², against a bar of 0.45 and 1.44 for predicting no change", "least_change_taken_as_resolved": "1.45 J/m²"}, "contact potential": {"bar": "missed, with an error in a change of 0.41 eV, against a bar of 0.30 and 0.82 for predicting no change", "least_change_taken_as_resolved": "0.45 eV"}}}, "warnings": ["Nothing tests how far the two crystals would react in time, or whether this interface could be grown. Other faces, endings or oxygen contents can give very different values."], "substrate": {"formula": "RuAl", "space_group": "Pm-3m", "lattice_lengths_A": [2.979, 2.979, 2.979], "face": "(110)", "cells_in_the_ending": 1, "outer_planes_before_relaxing": "RuAl, RuAl at 2.1 Å", "on_the_relaxed_bare_face": "each element's outermost atom lies at a depth of 0.0 Å for Ru and 0.0 Å for Al", "bare_work_function_eV": 4.82}, "film": {"formula": "PaIr3", "space_group": "Pm-3m", "lattice_lengths_A": [4.049, 4.049, 4.049], "face": "(110)", "cells_in_the_ending": 1, "outer_planes_before_relaxing": "Ir₂, PaIr at 1.4 Å, Ir₂ at 2.9 Å", "on_the_relaxed_bare_face": "each element's outermost atom lies at a depth of 0.0 Å for Ir and 1.0 Å for Pa", "note": "The lattice lengths are the unstrained crystal's, and the bare levels the strained film's.", "bare_work_function_eV": 4.55}, "fit": "1 cell of PaIr₃(110) on 2 of RuAl(110), with [001] along [1-10], in 25.1 Å² and 44 atoms; the film is strained by +4.0% and +4.0% in the plane and −2.9% along its normal", "values": {"work_of_separation_J_per_m2": 5.19, "shortest_distance_across_A": 2.51, "contact_potential_eV": -0.28}, "standard_errors": {}, "definitions": {"work_of_separation_J_per_m2": "The energy to part the interface into two relaxed slabs, with the film still strained.", "shortest_distance_across_A": "The shortest distance between an atom of the substrate and one of the film.", "contact_potential_eV": "The film's work function less the substrate's, on the bare faces that join."}, "search": ["the learned potential PET-MAD, with D3's dispersion, relaxed 30 placings of 3 pairs of endings, and has a work of separation of 5.19 J/m² for this one", "RuAl ends, before relaxing and in one cell of its face, in RuAl, RuAl at 2.1 Å", "PaIr₃ ends, before relaxing and in one cell of its face, in Ir₂, PaIr at 1.4 Å, Ir₂ at 2.9 Å"], "other_endings": ["in the same DFT with PaIr₃ ending in Ir, PaIr at 1.4 Å, Ir₂ at 2.9 Å (the cut goes through a plane of Ir₂, and leaves it partly filled, with Ir), which ranks 0.97 J/m² behind: contact potential −0.74 eV and work of separation 4.45 J/m², with a bare work function of 4.08 eV for PaIr₃ and Ir–Al nearest across (its joined cell's furthest atom, of Ir, moved 1.43 Å; less sure, for a rearranged joined cell)", "in the same DFT with PaIr₃ ending in PaIr, Ir₂ at 1.4 Å, PaIr at 2.9 Å, which ranks 1.66 J/m² behind: contact potential −1.64 eV and work of separation 3.56 J/m², with a bare work function of 3.18 eV for PaIr₃ and Ir–Ru nearest across (its joined cell's furthest atom, of Al, moved 0.48 Å)"], "bonding": "shortest distance across 2.51 Å (Ir–Al, the film's atom first); contacts within 1.17 times their covalent radii and 0.7 Å of both atoms' shortest: Ir–Al 15.9 per nm² at 2.51–2.53 Å, Ir–Ru 23.9 per nm² at 2.73–3.26 Å, Pa–Ru 8.0 per nm² at 3.18 Å", "structure": {"cell_A": [[0.0, 4.212, 0.0], [-5.957, 0.0, 0.0], [0.0, 0.0, 38.4]], "symbols": "Ru Al Ru Al Ru Al Ru Al Ru Al Ru Al Ru Al Ru Al Ru Al Ru Al Ru Al Ru Al Pa Ir Ir Ir Pa Ir Ir Ir Pa Ir Ir Ir Pa Ir Ir Ir Pa Ir Ir Ir", "substrate_atoms": 24, "positions_from_the_learned_potential_A": [[-2.98, 2.1, 6.9], [-1.49, 4.21, 6.93], [-2.98, 4.21, 9.0], [-1.49, 2.1, 8.97], [-2.98, 2.1, 11.07], [-1.49, 4.21, 11.09], [-2.98, 4.21, 13.19], [-1.49, 2.11, 13.14], [-2.96, 2.11, 15.23], [-1.49, 4.21, 15.35], [-3.02, 0.0, 17.49], [-1.49, 2.11, 17.31], [-5.95, 2.1, 6.9], [-4.46, 4.21, 6.93], [-5.96, 4.21, 9.0], [-4.47, 2.1, 8.97], [-5.96, 2.1, 11.07], [-4.47, 4.21, 11.09], [-0.0, 4.21, 13.19], [-4.47, 2.11, 13.16], [-0.02, 2.11, 15.23], [-4.47, 0.0, 15.3], [-5.93, 0.0, 17.49], [-4.47, 2.11, 17.16], [-1.49, 4.21, 31.5], [-4.48, 4.21, 31.43], [-0.07, 2.1, 30.34], [-2.91, 2.1, 30.34], [-4.47, 4.21, 28.84], [-1.49, 4.21, 28.81], [-2.98, 2.11, 27.44], [-0.01, 2.11, 27.44], [-1.49, 4.21, 26.05], [-4.47, 4.21, 26.05], [-0.0, 2.11, 24.65], [-2.98, 2.11, 24.66], [-4.47, 4.2, 23.21], [-1.49, 4.21, 23.25], [-2.95, 2.1, 21.91], [-0.04, 2.1, 21.91], [-1.5, 4.21, 20.34], [-4.47, 0.0, 20.4], [-5.83, 2.11, 19.27], [-3.11, 2.11, 19.27]], "relaxed_positions_A": [[-2.98, 2.1, 6.9], [-1.49, 4.21, 6.93], [-2.98, 4.21, 9.0], [-1.49, 2.1, 8.97], [-2.98, 2.1, 11.07], [-1.49, 4.21, 11.09], [-2.98, 4.21, 13.2], [-1.49, 2.1, 13.14], [-2.95, 2.1, 15.24], [-1.49, 4.21, 15.37], [-3.0, -0.0, 17.53], [-1.49, 2.11, 17.32], [-5.95, 2.1, 6.9], [-4.46, 4.21, 6.93], [-5.96, 4.21, 9.0], [-4.47, 2.1, 8.97], [-5.96, 2.1, 11.07], [-4.47, 4.21, 11.09], [-0.0, 4.21, 13.2], [-4.47, 2.1, 13.17], [-0.03, 2.1, 15.24], [-4.47, -0.0, 15.32], [-5.94, -0.0, 17.53], [-4.47, 2.11, 17.15], [-1.49, 4.21, 31.5], [-4.48, 4.21, 31.43], [-0.07, 2.1, 30.34], [-2.91, 2.1, 30.34], [-4.47, 4.2, 28.84], [-1.49, 4.21, 28.81], [-2.97, 2.1, 27.44], [-0.0, 2.1, 27.44], [-1.49, 4.21, 26.05], [-4.47, 4.21, 26.05], [-0.0, 2.1, 24.65], [-2.98, 2.1, 24.66], [-4.47, 4.21, 23.23], [-1.49, 4.21, 23.25], [-2.92, 2.1, 21.9], [-0.06, 2.1, 21.9], [-1.49, 4.21, 20.33], [-4.47, -0.0, 20.44], [-5.83, 2.1, 19.26], [-3.11, 2.1, 19.26]], "largest_force_eV_per_A": 0.02}, "run_times": ["structure search with the learned potential PET-MAD and D3 (44 atoms): 141 s on 16 vCPUs (AMD EPYC).", "r²SCAN+rVV10 relaxation of a slab in our DFT code, 6 runs (20 to 44 atoms): 95 to 192 s each on 16 vCPUs (AMD EPYC).", "r²SCAN+rVV10 single point of a slab in our DFT code, 6 runs (20 to 44 atoms): 86 to 225 s each on 16 vCPUs (AMD EPYC).", "r²SCAN+rVV10 relaxation of a slab in our DFT code (24 atoms): 30 s on 16 vCPUs (AMD EPYC).", "r²SCAN+rVV10 single point of a slab in our DFT code (24 atoms): 30 s on 16 vCPUs (AMD EPYC)."]}